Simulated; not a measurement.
{"formula": "Zr2BiSb", "space_group": "P6_3/mmc", "property": "Mössbauer parameters", "of": {"nucleus": "121Sb"}, "method": {"name": "r²SCAN+rVV10", "program": "dft", "known_error": "In our tests its isomer shifts missed 16 measured ones by 0.5 mm/s on average, and its quadrupole couplings missed 83 measured ones of various elements, three of them Sb's, by 10% in the median."}, "notes": ["The parameters are for atoms at rest. Velocities are for the γ ray of 37.13 keV. The coupling is eQVzz, for the ground level's tabulated quadrupole moment Q of −543 mb (Stone, IAEA, INDC(NDS)-0833, 2021).", "The isomer shift is against InSb, from the density at the nucleus by a straight line that is fitted to the measured shifts of 16 sites. In our tests that line put InSb itself at +0.47 mm/s, and not at zero. How well it ranks similar crystals hasn't been tested.", "Spin–orbit coupling is left out, which can move the gradients at and beside Bi and Sb. In our tests it moved some heavy elements' by next to nothing, and Bi's in Bi₂Se₃ by over half."], "structure": {"cell": {"a": 4.147, "c": 13.692}, "sites": [["Zr", "4f", "1/3", "2/3", 0.6137], ["Bi", "2c", "1/3", "2/3", 0.25], ["Sb", "2a", 0, 0, 0]], "relaxed_in": "r²SCAN+rVV10", "starting_structure": "a calculated one from the Alexandria database"}, "values": {"sites": {"Sb": {"isomer_shift_mm_per_s": 1.78, "quadrupole_coupling_mm_per_s": -1.51, "Vzz_1e21_V_per_m2": 3.44, "asymmetry": 0, "Vzz_axis": "along c"}}}, "ground_state": {"method": "r²SCAN+rVV10", "program": "dft", "energy_above_hull_meV_per_atom": 39, "magnetic_order": "none"}, "notes_on_the_results": {"notes": ["By Löwdin's projections, Sb's valence shell holds 1.50 s and 3.78 p electrons, of which the p orbital along the axis of Vzz holds 1.25 electrons, and the two across it 1.26 each on average. These counts move charge from anions to cations, so they compare only between sites with like neighbours, and to about 0.03 electron. In our tests an imbalance of under 0.2 electron followed the gradient poorly. In a few test crystals an s electron was worth about −19 mm/s of shift, and a p electron +1."]}, "run_times": {"this_property": ["r²SCAN+rVV10 single point with electric field gradients, 2 runs (8 atoms): 6 s (1,125 k-points) and 13 s (2,400 k-points) on 16 vCPUs (AMD EPYC).", "r²SCAN+rVV10 single point (8 atoms, 576 k-points): 25 s on 4 vCPUs (AMD EPYC).", "Together these used 6.7 vCPU-minutes."]}}